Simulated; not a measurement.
{"formula": "ZrRuPtZn", "space_group": "F-43m", "property": "Mössbauer parameters", "of": {"nucleus": "99Ru"}, "method": {"name": "r²SCAN", "program": "dft", "known_error": "In our tests its isomer shifts missed 11 measured ones by 0.06 mm/s on average, of a range of 1.9."}, "notes": ["The parameters are for atoms at rest. Velocities are for the γ ray of 89.4 keV.", "The isomer shift is against Ru metal, from the density at the nucleus by a straight line that is fitted to the measured shifts of 11 sites. Four of those are complex ions, which we calculated in salts of our own choice.", "The values leave out spin–orbit coupling."], "structure": {"cell": {"a": 6.316}, "sites": [["Zr", "4a", 0, 0, 0], ["Ru", "4c", 0.25, 0.25, 0.25], ["Pt", "4d", 0.75, 0.75, 0.75], ["Zn", "4b", 0.5, 0.5, 0.5]], "relaxed_in": "r²SCAN", "starting_structure": "a calculated one from the Alexandria database"}, "values": {"sites": {"Ru": {"isomer_shift_mm_per_s": -0.52, "quadrupole_coupling_mm_per_s": 0}}}, "ground_state": {"method": "r²SCAN", "program": "dft", "energy_above_hull_meV_per_atom": 0, "magnetic_order": "none"}, "notes_on_the_results": {"notes": ["By Löwdin's projections, Ru's d orbitals hold 7.67 electrons. These counts move charge from anions to cations, so they compare only between sites with like neighbours, and to about 0.03 electron."]}, "run_times": {"this_property": ["r²SCAN single point with electric field gradients, 2 runs (4 atoms): 17 s (18×18×18 k-mesh) and 36 s (25×25×25 k-mesh) on 4 vCPUs (AMD EPYC).", "r²SCAN single point (4 atoms, 15×15×15 k-mesh): 11 s on 4 vCPUs (AMD EPYC).", "Together these used 4.3 vCPU-minutes."]}}